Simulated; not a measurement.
{"formula": "MgV6O15", "space_group": "P1", "property": "relaxed structure and formation energy", "method": {"name": "r²SCAN+U (U = 1 eV on V)", "program": "dft", "known_error": "On oxides and halides with a U in our tests, it missed measured formation enthalpies by 0.03 eV per atom and volumes by 1% on average. Its competing phases and elements may have used any of our builds. Put on one zero, their energies agreed within 0.13 meV per atom in nine of ten, but about one magnetic run in fifty ended in another state."}, "notes": ["A learned potential took the relaxation's first steps, and DFT finished it. No distortion of lower symmetry was looked for, except any that an order of spins or orbitals brings, so the crystal may be unstable against one.", "The hull is built from a list of measured and predicted phases of these elements, in the same method. Most of those were relaxed by a learned potential and then loosely by DFT, which in a few left the potential's cell as it was.", "The energies of the metals with a U, and of O₂, F₂ and Cl₂, each have a shift that is fitted to measured formation enthalpies.", "The states at the Fermi level are averaged over about 0.1 eV.", "A label such as V1 counts that element's sites, in the structure's order.", "The formation energy is relative to hcp Mg, V's fitted energy and O₂'s fitted energy.", "r²SCAN+U can choose the wrong magnetic order, or give one to a crystal that really has none.", "A U can give moments to a compound with one d electron that really has none, as it does the metal SrVO₃, and VO₂, whose ions really pair."], "caution": "Some of these results are doubtful; see the notes after them.", "structure": {"cell": {"a": 3.593, "b": 7.676, "c": 10.409, "alpha": 65.42, "beta": 81.76, "gamma": 79.77}, "sites": [["Mg", "1a", 0.2411, 0.1025, -0.121], ["V", "1a", 0.2104, 0.6415, 0.161], ["V", "1a", 0.4171, 0.1759, 0.1704], ["V", "1a", 0.3452, 0.5675, 0.8591], ["V", "1a", 0.752, 0.3246, 0.3803], ["V", "1a", 0.8153, 0.9088, 0.6953], ["V", "1a", 0.9466, 0.8767, 0.4002], ["O", "1a", 0.0899, 0.753, 0.2732], ["O", "1a", 0.2139, 0.8169, 1.0018], ["O", "1a", 0.2733, 0.3375, 0.3203], ["O", "1a", 0.3419, 0.4456, 0.043], ["O", "1a", 0.3373, 0.8289, 0.7036], ["O", "1a", 0.4419, 0.9444, 0.3505], ["O", "1a", 0.5045, 0.0945, 0.0452], ["O", "1a", 0.3861, 0.3941, 0.8059], ["O", "1a", 0.665, 0.4171, 0.4917], ["O", "1a", 0.7288, 0.5601, 0.194], ["O", "1a", 0.7617, 0.0618, 0.7768], ["O", "1a", 0.8215, 0.0668, 0.4948], ["O", "1a", 0.8329, 0.6487, 0.8464], ["O", "1a", 0.8966, 0.1765, 0.2146], ["O", "1a", 0.9492, 0.7038, 0.5519]], "relaxed_in": "r²SCAN+U (U = 1 eV on V)", "before_relaxation": {"source": "a calculated one from the Materials Project", "space_group": "P1", "cell": {"a": 3.671, "b": 8.337, "c": 10.148, "alpha": 66.73, "beta": 82.96, "gamma": 79.74}, "sites": [["Mg", "1a", 0, 0, 0], ["V", "1a", 0.2001, 0.6034, 0.1656], ["V", "1a", 0.3884, 0.1884, 0.169], ["V", "1a", 0.3902, 0.5891, 0.8591], ["V", "1a", 0.7515, 0.3121, 0.3975], ["V", "1a", 0.8395, 0.9088, 0.6958], ["V", "1a", 0.9445, 0.8913, 0.3685], ["O", "1a", 0.035, 0.8059, 0.232], ["O", "1a", 0.2571, 0.7684, 0.999], ["O", "1a", 0.2699, 0.3209, 0.3378], ["O", "1a", 0.3467, 0.4437, 0.0495], ["O", "1a", 0.3521, 0.8405, 0.6998], ["O", "1a", 0.4228, 0.9664, 0.3426], ["O", "1a", 0.4528, 0.0987, 0.0364], ["O", "1a", 0.4773, 0.4455, 0.7868], ["O", "1a", 0.6731, 0.3815, 0.5257], ["O", "1a", 0.7188, 0.5392, 0.2288], ["O", "1a", 0.7826, 0.029, 0.7949], ["O", "1a", 0.8215, 0.063, 0.5094], ["O", "1a", 0.8676, 0.6642, 0.8374], ["O", "1a", 0.8753, 0.1733, 0.2219], ["O", "1a", 0.9631, 0.7269, 0.5238]]}}, "values": {"formation_energy_eV_per_atom": -2.398, "energy_above_hull_meV_per_atom": 49, "band_gap_eV": 0.0, "states_at_fermi_level_per_eV_per_atom": 0.05, "unenhanced_sommerfeld_coefficient_mJ_per_K2_per_mol_of_atoms": 0.11, "density_g_per_cm3": 3.69, "volume_Å3_per_atom": 11.64, "magnetic_order": "ferrimagnetic", "kind_of_order_is_decided_in_this_method": false, "net_moment_μB_per_formula_unit": 0.88, "dimensions_of_bonding": 3, "is_polar": true, "nearest_neighbours_Å": {"V–O": 1.57, "Mg–O": 2.04}, "neighbours": {"Mg": "6 O (5 at 2.04 to 2.28 and 1 at 2.94 Å) [1 more O at 3.26 Å]", "V1": "6 O (4 at 1.64 to 1.89 and 2 at 2.22 to 2.26 Å) [VO₆ octahedron, uneven bonds, angles 71 to 105°]", "V2, V4 and V6": "6 O (1 at 1.57 to 1.64, 4 at 1.83 to 2.03 and 1 at 2.31 to 2.39 Å) [VO₆ octahedron, uneven bonds, angles 72 to 107°]", "V3": "5 O at 1.62 to 1.98 Å [distorted VO₅ square pyramid]", "V5": "5 O at 1.68 to 1.96 Å [distorted VO₅ square pyramid; 1 more O at 2.53 Å]", "O1": "2 V at 1.68 and 1.90 Å (179° apart)", "O2 and O8": "1 V at 1.62 to 1.64 Å and 1 Mg at 2.04 to 2.18 Å", "O3 and O14": "4 V (2 at 1.85 to 1.89 and 2 at 2.22 to 2.39 Å, the nearest two 144 to 151° apart)", "O4": "3 V (1 at 1.75, 1 at 1.93 and 1 at 2.26 Å, the nearest two 134° apart)", "O5, O6, O10, O12 and O13": "3 V at 1.83 to 2.03 Å", "O7": "1 V at 1.64 Å and 2 Mg at 2.06 and 2.94 Å", "O9 and O15": "1 V at 1.57 to 1.58 Å", "O11": "1 V at 1.68 Å and 2 Mg at 2.06 and 2.28 Å"}, "shortest_distances_of_other_pairs_Å": {"V–V": 2.97, "Mg–V": 3.2, "Mg–Mg": 3.59}, "lowest_mixture_of_other_formulas": [{"formula": "V6O13", "space_group": "Cm", "share_of_atoms": 0.432, "formation_energy_eV_per_atom": -2.406, "structure_is_from": "the Materials Project"}, {"formula": "MgV2O6", "space_group": "C2/c", "share_of_atoms": 0.409, "formation_energy_eV_per_atom": -2.549, "structure_is_by_analogy": true}, {"formula": "V2O5", "space_group": "P4/n", "share_of_atoms": 0.159, "formation_energy_eV_per_atom": -2.296, "structure_is_from": "our own calculations"}], "energy_above_that_mixture_meV_per_atom": 49}, "notes_on_the_results": {"notes": ["The crystal's relaxation moved far from the starting structure.", "Through its 6 O, Mg shares edges with 2 Mg, and corners with 6 V. Through its 5 to 6 O, each V shares edges with 2 to 5 V, and corners with 0 to 2 Mg and 3 to 4 V (V–O–V 105 to 179°).", "The MgV₂O₆ in the mixture lies 12 meV per atom below a measured form, which is in space group C2/m (COD 1522587).", "The V₂O₅ in the mixture lies 11 meV per atom below a measured form, which is in space group Pmmn (COD 2020756).", "No other structure of this formula was found to lie lower.", "The magnetic order is undecided, since a last start reached a state below the one that is given, and no other orders were tried there.", "Against the structure on which the magnetic orders were first compared, the lowest one's relaxation strains the crystal by up to 3.5% and shifts atoms by up to 0.48 Å.", "Relaxed from the crystal's structure, a start with parallel spins ends as low or lower, so the magnetic order is in doubt.", "Relaxed from the opposed order's symmetrised structure and larger moments, the crystal reaches a state with parallel spins that lies 5.5 meV per magnetic atom below the state that is given.", "Occupations of the d shells' natural orbitals, out of 1 for each spin, with U = 1 eV on V: V1, majority 0.37 × 2, 0.34, 0.30, 0.29 and minority 0.36, 0.33, 0.29 × 2, 0.25; V2, majority 0.65, 0.37, 0.31, 0.28 × 2 and minority 0.34, 0.30, 0.26, 0.25, 0.14; V3, majority 0.38, 0.34, 0.33, 0.31, 0.28 and minority 0.37, 0.33 × 2, 0.29, 0.22; V4, majority 0.40, 0.34, 0.33, 0.32, 0.30 and minority 0.39, 0.32 × 2, 0.31, 0.19. Other sites are left out.", "The electrons with a U may settle in several states, and this is the lowest that a search found in this cell.", "Its Fermi level lies about 1.0 eV above a gap of about 0.9 eV, with 2 electrons between them for every 22 atoms.", "The crystal comes out as a metal with its U, which suits insulators: a U favours moments, and an order of charges or orbitals that would open a gap can be missed."]}, "run_times": {"relaxation_and_ground_state": ["The learned potential PET-OMat, first guess at the structure, which DFT may not use (22 atoms): 14 s on 4 vCPUs (AMD EPYC).", "r²SCAN+U single point, 51 runs: from 16 s (22 atoms, 40 k-points, spin-polarised) to 3.3 min (44 atoms, 192 k-points, spin-polarised) on 16 vCPUs (AMD EPYC), summing to 46 min.", "r²SCAN+U single point (22 atoms, 24 k-points, spin-polarised, light settings): 21 s on 4 vCPUs (AMD EPYC).", "r²SCAN+U search for the lowest filling of the orbitals, 3 runs (22 atoms, 12 k-points, spin-polarised, light settings): 27 s to 2.8 min each on 4 vCPUs (AMD EPYC), summing to 4.1 min.", "r²SCAN+U relaxation, 8 runs (spin-polarised): from 71 s (44 atoms, 48 k-points, 2 steps) to 9.8 min (44 atoms, 90 k-points, 19 steps) on 16 vCPUs (AMD EPYC), summing to 39 min.", "r²SCAN+U single point, 5 runs (spin-polarised): from 50 s (22 atoms, 120 k-points, light settings) to 3.9 min (22 atoms, 384 k-points) on 16 vCPUs (AMD EPYC), summing to 8.8 min.", "r²SCAN+U single point (22 atoms, 24 k-points, spin-polarised, light settings): 40 s on 4 vCPUs (AMD EPYC).", "r²SCAN+U single point with band energies (22 atoms, 384 k-points, bands at 466 k-points, spin-polarised): 3.6 min on 16 vCPUs (AMD EPYC).", "Together these used 26 vCPU-hours."]}}